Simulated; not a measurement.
{"formula": "SrLaAsO", "space_group": "Pmc2_1", "property": "electric field gradients and quadrupole couplings", "method": {"name": "r²SCAN+rVV10", "program": "dft", "known_error": "In our tests on 74 crystals, 83 quadrupole couplings of various elements lay typically 10% from the measured ones, and within 25% four times in five, though small ones can be far off."}, "notes": ["The gradients are for atoms at rest. Vzz is the tensor's principal value of largest size. A coupling is the size of eQVzz/h, for the isotope's tabulated quadrupole moment Q (Stone, IAEA, INDC(NDS)-0833, 2021)."], "caution": "Some of these results are doubtful; see the notes after them.", "structure": {"cell": {"a": 4.456, "b": 6.884, "c": 7.125}, "sites": [["Sr", "2a", 0, 0.1391, 0], ["La", "2b", 0.5, 0.4648, 0.3168], ["As", "2a", 0, 0.3039, 0.5759], ["O", "2b", 0.5, 0.2786, 0.0458]], "relaxed_in": "r²SCAN+rVV10", "starting_structure": "a calculated one from the Open Quantum Materials Database"}, "values": {"sites": {"Sr": {"Vzz_1e21_V_per_m2": 10.0, "asymmetry": 0.91, "isotope": "87Sr", "quadrupole_coupling_size_MHz": 74.1, "highest_NQR_line_MHz": 11.5}, "La": {"Vzz_1e21_V_per_m2": -25.0, "asymmetry": 0.05, "isotope": "139La", "quadrupole_coupling_size_MHz": 125, "highest_NQR_line_MHz": 26.7}, "As": {"Vzz_1e21_V_per_m2": 4.32, "asymmetry": 0.72, "Vzz_axis": "at 49° to its shortest bond (to Sr)", "isotope": "75As", "quadrupole_coupling_size_MHz": 32.5, "highest_NQR_line_MHz": 17.6}, "O": {"Vzz_1e21_V_per_m2": -0.99, "asymmetry": 0.45, "isotope": "17O", "quadrupole_coupling_size_MHz": 0.614, "highest_NQR_line_MHz": 0.178}}}, "ground_state": {"method": "r²SCAN+rVV10", "program": "dft", "energy_above_hull_meV_per_atom": 134, "magnetic_order": "none"}, "notes_on_the_results": {"notes": ["By Löwdin's projections, As's p orbital along the axis of Vzz holds 1.34 electrons, and the two across it 1.36 each on average. These counts move charge from anions to cations, so they compare only between sites with like neighbours, and to about 0.03 electron. In our tests an imbalance of under 0.2 electron followed the gradient poorly.", "Where the asymmetry is near 1, Vzz's sign and axis say little.", "The remaining notes are on the crystal's structure and ground state.", "At its size, the gap in r²SCAN+rVV10 is typically 20 to 40% too narrow, by our tests, and can be under half the real one."]}, "run_times": {"this_property": ["r²SCAN+rVV10 single point with electric field gradients (8 atoms, 200 k-points): 27 s on 4 vCPUs (AMD EPYC).", "r²SCAN+rVV10 single point (8 atoms, 200 k-points): 33 s on 4 vCPUs (AMD EPYC).", "Together these used 4.0 vCPU-minutes."]}}